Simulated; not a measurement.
{"material": "Y5Ge4", "space_group": "Cmce (64)", "method": "Plane-wave PAW DFT in our DFT code, on a perfect, fully ordered crystal, which may really be disordered, or stable only at another pressure or temperature. The main method, r²SCAN, relaxed it at 0 K within its space group, and searched its primitive cell for a lower electronic or magnetic state. Its Fermi surface is in r²SCAN, PBEsol, LAK (the meta-GGA of Lebeda, Aschebrock and Kümmel), HSE06 and r²SCAN with spin–orbit coupling, all from that structure and any moments, with no further search. Spin–orbit coupling is left out unless it's named. The interpolated bands were cut into sheets at a row of energies, for a thermal mean at 295 K, and Chambers's formula was summed over the electrons' semiclassical orbits on them, without magnetic breakdown. Except in any section on phonons, the scattering isn't calculated. Every state is assumed to have either the same mean free path λ or the same relaxation time, whose size then cancels from the weak-field Hall coefficient. The Hall tensors for assumed scattering in r²SCAN, PBEsol, LAK, HSE06 and r²SCAN with spin–orbit coupling, at 295 and 0 K, and any bands' parts of them, come instead from further runs, in which our own code summed the weak-field limit of Chambers's formula over the sheets' triangles, with no orbits. Those sheets were cut at the usual accuracy.", "definitions": "The Hall tensor R is that of E = (R B) × J, and is negative for electrons. Its mean is a third of its trace. The Hall density is 1/|eR|, from that mean, and counts the carriers only for a single round pocket. ρλ is the resistivity times an equal path, and its mean is that of the mean conductivity. The Hall mobility is the size of the mean R over the mean resistivity, so in an anisotropic metal it mixes directions. It's left out where the anisotropy is extreme, or puts it above the mobility for every choice of axes. The ballistic conductance is per area of the named plane. x lies along a, y in the plane of a and b, and z at right angles to both.", "tests": "Our tests, as shares of a Hall tensor's largest component (or of 0.5e-10 m³/C, if that is more), for assumed scattering: in the main method, finer meshes and sheets moved about 4,000 metals' tensors at 0 K by a median 0.3%, about one in 100 by over 10%, and the worst by 56%. Our own sum over the triangles stands in for the orbits where the usual sheets failed, where ρλ differs over tenfold between directions, or where the tensors at 0 and 295 K lie very far apart. In PBEsol, VASP with BoltzTraP2 repeated 131 cells of up to 8 atoms within a median 2.5% for equal paths and 5% for equal times, though a tenth were over about 20% off, and the worst 73%. The finer settings moved the mean transverse magnetoresistance at 100 T nm by a median 0.3% of itself and up to 20%, where it's over 0.001%. HSE06's k-mesh is twice as coarse as the others', and neither it nor the phonons' meshes were tested.", "lab_check": "Our Hall coefficients missed their lab check, which was fixed beforehand for equal paths. In 15 nonmagnetic compounds at room temperature, two of them silicides and none an aluminide, the main method's differed from the measured ones by a median 59%, with one sign wrong, and 5 of 14 elements' signs were wrong too. For equal times the compounds' differed by 57%, with no sign wrong. With the phonons' own scattering they differed by 39%, with no sign wrong, in the 14 that gave a value. Most of the measurements are of films or were read off figures, and three doubtful ones were left out. Other studies of three of our worst misses, which we looked for only afterwards, differ from those used by up to tenfold and lie nearer to ours, so these figures may overstate our errors up to twofold.", "series": ["The Ge–Y system: Hall coefficients"], "doubts": ["Some of these results are doubtful; see the notes after them."], "with_the_phonons'_scattering": "Its phonons weren't calculated, so its stability is unchecked too.", "Hall_coefficient_at_295_K_for_assumed_scattering_1e-10_m3_C": {"r²SCAN": {"equal_mean_free_paths": {"field along a": 13.3, "field along b": 7.85, "field along c": 3.09, "mean": 8.09}, "equal_relaxation_times": {"field along a": 15.7, "field along b": 3.12, "field along c": 8.85, "mean": 9.22}}, "PBEsol": {"equal_mean_free_paths": {"field along a": 12.6, "field along b": 13.5, "field along c": 9.12, "mean": 11.7}, "equal_relaxation_times": {"field along a": 15.7, "field along b": 4.75, "field along c": 6.26, "mean": 8.9}}, "LAK": {"equal_mean_free_paths": {"field along a": 12.9, "field along b": 5.67, "field along c": 2.21, "mean": 6.92}, "equal_relaxation_times": {"field along a": 15.2, "field along b": 1.18, "field along c": 6.84, "mean": 7.72}}, "HSE06": {"equal_mean_free_paths": {"field along a": 13.3, "field along b": 5.89, "field along c": 0.484, "mean": 6.55}, "equal_relaxation_times": {"field along a": 15.0, "field along b": 2.62, "field along c": 6.66, "mean": 8.08}}, "r²SCAN with spin–orbit coupling": {"equal_mean_free_paths": {"field along a": 13.1, "field along b": 6.03, "field along c": 1.08, "mean": 6.74}, "equal_relaxation_times": {"field along a": 15.8, "field along b": 2.74, "field along c": 7.74, "mean": 8.74}}}, "its_mean_for_equal_paths": {"sign": "All 5 methods with a value have it positive, though they share that assumption.", "range_across_methods_1e-10_m3_C": 5.15, "as_percent_of_their_mean_size": 64.0}, "from_that_mean": {"r²SCAN": {"sign": "as of holes", "Hall_density_1e22_per_cm3": 0.772, "Hall_density_per_atom": 0.188, "Hall_mobility_for_each_nm_of_path_cm2_V_s": 2.26}, "PBEsol": {"sign": "as of holes", "Hall_density_1e22_per_cm3": 0.532, "Hall_density_per_atom": 0.13, "Hall_mobility_for_each_nm_of_path_cm2_V_s": 3.5}, "LAK": {"sign": "as of holes", "Hall_density_1e22_per_cm3": 0.901, "Hall_density_per_atom": 0.22, "Hall_mobility_for_each_nm_of_path_cm2_V_s": 1.96}, "HSE06": {"sign": "as of holes", "Hall_density_1e22_per_cm3": 0.953, "Hall_density_per_atom": 0.232, "Hall_mobility_for_each_nm_of_path_cm2_V_s": 1.83}, "r²SCAN with spin–orbit coupling": {"sign": "as of holes", "Hall_density_1e22_per_cm3": 0.925, "Hall_density_per_atom": 0.225, "Hall_mobility_for_each_nm_of_path_cm2_V_s": 1.88}}, "by_band_in_r²SCAN_for_equal_paths": {"about": "The bands near the Fermi level, upwards in energy, but for those with next to no part. Two that a screw axis sticks together on a face of the zone count as one.", "bands": [{"percent_of_the_conductivity": 18.1, "part_of_the_mean_Hall_coefficient_1e-10_m3_C": 5.56}, {"percent_of_the_conductivity": 81.9, "part_of_the_mean_Hall_coefficient_1e-10_m3_C": 2.53}]}, "magnetoresistance": {"about": "The rise of the resistivity in a field, in % and to no finer than 0.001, for equal paths. It depends only on the field times the path. A mean is over fields and currents along x, y and z. These values have no lab check.", "transverse_mean": {"r²SCAN": {"100 T nm": 1.5, "1000 T nm": 44.0}, "PBEsol": {"100 T nm": 2.6, "1000 T nm": 63.0}, "LAK": {"100 T nm": 1.3, "1000 T nm": 45.0}, "HSE06": {"100 T nm": 1.2, "1000 T nm": 42.0}, "r²SCAN with spin–orbit coupling": {"100 T nm": 1.4, "1000 T nm": 44.0}}, "longitudinal_mean": {"r²SCAN": {"100 T nm": 0.95, "1000 T nm": 21.0}, "PBEsol": {"100 T nm": 0.86, "1000 T nm": 15.0}, "LAK": {"100 T nm": 0.91, "1000 T nm": 23.0}, "HSE06": {"100 T nm": 0.9, "1000 T nm": 22.0}, "r²SCAN with spin–orbit coupling": {"100 T nm": 0.88, "1000 T nm": 20.0}}, "in_r²SCAN_at_100_T_nm": {"field along x": {"current along x": 2.6, "current along y": 0.94, "current along z": 0.74}, "field along y": {"current along x": 2.5, "current along y": 0.1, "current along z": 0.11}, "field along z": {"current along x": 4.2, "current along y": 0.42, "current along z": 0.15}}}, "Fermi_surface": {"r²SCAN": {"rho_lambda_1e-16_ohm_m2": {"along a": 326.0, "along b": 25.6, "along c": 23.9, "mean": 35.8}, "mean_speed_1e5_m_s": 3.53, "ballistic_conductance_1e15_S_m2": {"(001)": 0.26, "(100)": 0.0594, "(010)": 0.253, "(110)": 0.226, "(101)": 0.235, "(011)": 0.266, "(111)": 0.251}}, "PBEsol": {"rho_lambda_1e-16_ohm_m2": {"along a": 131.0, "along b": 25.4, "along c": 23.5, "mean": 33.5}, "mean_speed_1e5_m_s": 3.3, "ballistic_conductance_1e15_S_m2": {"(001)": 0.269, "(100)": 0.09, "(010)": 0.259, "(110)": 0.235, "(101)": 0.248, "(011)": 0.274, "(111)": 0.26}}, "LAK": {"rho_lambda_1e-16_ohm_m2": {"along a": 321.0, "along b": 24.9, "along c": 23.9, "mean": 35.3}, "mean_speed_1e5_m_s": 3.69, "ballistic_conductance_1e15_S_m2": {"(001)": 0.263, "(100)": 0.0605, "(010)": 0.261, "(110)": 0.232, "(101)": 0.237, "(011)": 0.27, "(111)": 0.253}}, "HSE06": {"rho_lambda_1e-16_ohm_m2": {"along a": 372.0, "along b": 25.2, "along c": 24.0, "mean": 35.7}, "mean_speed_1e5_m_s": 4.13, "ballistic_conductance_1e15_S_m2": {"(001)": 0.262, "(100)": 0.057, "(010)": 0.259, "(110)": 0.23, "(101)": 0.236, "(011)": 0.266, "(111)": 0.25}}, "r²SCAN with spin–orbit coupling": {"rho_lambda_1e-16_ohm_m2": {"along a": 327.0, "along b": 25.7, "along c": 24.1, "mean": 35.9}, "mean_speed_1e5_m_s": 3.53, "ballistic_conductance_1e15_S_m2": {"(001)": 0.259, "(100)": 0.0594, "(010)": 0.252, "(110)": 0.225, "(101)": 0.234, "(011)": 0.265, "(111)": 0.249}}}, "at_0_K": {"Hall_coefficient_1e-10_m3_C": {"r²SCAN": {"equal_mean_free_paths": {"field along a": 13.9, "field along b": 5.49, "field along c": 7.67, "mean": 9.01}, "equal_relaxation_times": {"field along a": 15.3, "field along b": 2.96, "field along c": 9.22, "mean": 9.17}}}, "largest_change_of_a_component_with_finer_meshes_and_sheets_in_r²SCAN": {"equal_mean_free_paths": {"1e-10_m3_C": 0.035, "percent_of_the_largest_component": 0.3}, "equal_relaxation_times": {"1e-10_m3_C": 0.043, "percent_of_the_largest_component": 0.3}}}, "copper_calculated_likewise": {"Hall_coefficient_at_295_K_1e-10_m3_C": {"with_the_phonons'_scattering": {"r²SCAN": -0.399, "PBEsol": -0.389, "RPBE": -0.477}, "equal_mean_free_paths": {"r²SCAN": -0.357, "PBEsol": -0.358, "LAK": -0.35, "HSE06": -0.375}, "equal_relaxation_times": {"r²SCAN": -0.452, "PBEsol": -0.453, "LAK": -0.444, "HSE06": -0.472}}, "transverse_magnetoresistance_at_100_T_nm_percent": {"r²SCAN": 0.027, "PBEsol": 0.027, "LAK": 0.027, "HSE06": 0.028}}, "structure_in_r²SCAN": {"conventional_cell": {"lengths_A": [14.7518, 7.7045, 7.7159], "angles_deg": [90.0, 90.0, 90.0]}, "primitive_vectors_A": [[7.3759, -3.8523, 0.0], [7.3759, 3.8523, 0.0], [0.0, 0.0, 7.7159]], "fractional_sites": [["Y", 0.0, 0.0, 0.0], ["Y", 0.5, 0.5, 0.5], ["Y", 0.9679, 0.3103, 0.3335], ["Y", 0.5321, 0.1897, 0.8335], ["Y", 0.1897, 0.5321, 0.1665], ["Y", 0.3103, 0.9679, 0.6665], ["Y", 0.0321, 0.6897, 0.6665], ["Y", 0.4679, 0.8103, 0.1665], ["Y", 0.8103, 0.4679, 0.8335], ["Y", 0.6897, 0.0321, 0.3335], ["Ge", 0.2029, 0.2029, 0.0], ["Ge", 0.2971, 0.2971, 0.5], ["Ge", 0.7971, 0.7971, 0.0], ["Ge", 0.7029, 0.7029, 0.5], ["Ge", 0.8732, 0.1268, 0.6278], ["Ge", 0.6268, 0.3732, 0.1278], ["Ge", 0.3732, 0.6268, 0.8722], ["Ge", 0.1268, 0.8732, 0.3722]]}, "notes_on_the_results": {"doubts": ["In HSE06 the program warned of a possible lower state, with a gap or unpaired spins, though true metals can get that warning too. None was searched for.", "In r²SCAN its ρλ differs 14-fold between directions, so a polycrystal's Hall coefficient can lie far from this mean."]}, "run_times": ["r²SCAN relaxation of the crystal, with a search for lower electronic states, in our DFT code (18 atoms): 414 s on 32 vCPUs (Intel Xeon).", "r²SCAN Fermi sheets at 295 K, with their orbits in a magnetic field, in our DFT code (18 atoms): 98 s on 16 vCPUs (AMD EPYC).", "r²SCAN Fermi sheets at 0 K, with their orbits in a magnetic field, in our DFT code, 2 runs (18 atoms): 47 to 102 s each on 16 vCPUs (AMD EPYC).", "PBEsol Fermi sheets at 295 K, with their orbits in a magnetic field, in our DFT code (18 atoms): 113 s on 16 vCPUs (Intel Xeon).", "LAK Fermi sheets at 295 K, with their orbits in a magnetic field, in our DFT code (18 atoms): 200 s on 16 vCPUs (Intel Xeon).", "HSE06 Fermi sheets at 295 K, with their orbits in a magnetic field, in our DFT code (18 atoms): 169 s on 16 vCPUs (AMD EPYC).", "r²SCAN with spin–orbit coupling Fermi sheets at 295 K, with their orbits in a magnetic field, in our DFT code (18 atoms): 238 s on 16 vCPUs (Intel Xeon).", "r²SCAN Fermi sheets at 295 K, for the sum over their triangles, in our DFT code (18 atoms): 306 s on 16 vCPUs (Intel Xeon).", "PBEsol Fermi sheets at 295 K, for the sum over their triangles, in our DFT code (18 atoms): 286 s on 16 vCPUs (Intel Xeon).", "LAK Fermi sheets at 295 K, for the sum over their triangles, in our DFT code (18 atoms): 149 s on 16 vCPUs (AMD EPYC).", "HSE06 Fermi sheets at 295 K, for the sum over their triangles, in our DFT code (18 atoms): 411 s on 16 vCPUs (Intel Xeon).", "r²SCAN with spin–orbit coupling Fermi sheets at 295 K, for the sum over their triangles, in our DFT code (18 atoms): 968 s on 16 vCPUs (Intel Xeon).", "r²SCAN Fermi sheets at 0 K, for the sum over their triangles, in our DFT code (18 atoms): 86 s on 16 vCPUs (AMD EPYC)."]}